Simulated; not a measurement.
{"material": "amorphous SiO₂/largely crystalline HfO₂ with an oxide layer of 50% Ce and 50% Po", "family": "dipole layers between amorphous silica and largely crystalline hafnia", "design": {"dopant": "Ce", "codopant": "Po", "share": 50}, "added_cations_1e14_per_cm2": {"Ce": 3.63, "Po": 3.63}, "method": "Learned potentials made this structure. NEP89 quenched the two films, and PET-MAD relaxed them, and then, with every mass set to 25 u, melted the middle of the stack at 5000 K, held it at 3200 K for 4.5 ps, cooled it to 1400 K in 9 ps and then to 100 K, and relaxed it. r²SCAN at 500 eV (PAW, Γ point, dipole correction) then relaxed it for up to 12 steps, towards 0.12 eV/Å. Atoms tagged 0 stayed where the potentials put them, and those tagged 2 moved as one body. The undoped stacks' and crystalline oxides' values were calculated beforehand in the DFT code, with the same PAW files. A threshold shift is the vacuum step of a blank, which is the same stack with a layer of HfO₂, less this stack's.", "check_against_measurements": "This method missed its check: for six elements, differences between mean shifts were 0.32 V off, where 0.25 was allowed and predicting no change gives 0.44. That supports a large change's direction, and not its size. The other quantities are unchecked. No measured shift was compared for Ce. No measured shift was compared for Po.", "limits": "There is no silicon channel, gate metal or fixed charge, and the layer was put at the interface by hand. The potentials have no explicit long-range electrostatics. PET-MAD's energies favour large dipoles more than r²SCAN's do, so it probably exaggerates differences between layers. The slab's free faces can set its gap. The melt's height is fixed by an assumed volume for each oxide, which the added thickness mostly repeats.", "note": "This is one small glass. Its step scatters from glass to glass by 0.6 to 1.2 V, depending on the layer, so only the mean of many is a prediction. A state's shares are as the DFT code divides it among the atoms, and another division would give other shares.", "zero_of_the_shifts": "The blank only adds HfO₂ to HfO₂, which should shift nothing, yet its vacuum step lies 0.26 ± 0.05 V from that of the stack with no layer, for an unknown cause. So the zero of these shifts is unsure by about that much, and those from the blank were mostly more negative than the measured ones.", "threshold_shift_of_all_cells_V": {"mean": -0.741, "standard_error": 0.06, "cells": 122, "mean_from_the_stack_with_no_layer": -0.474}, "r2SCAN": {"vacuum_step_hafnia_less_silica_eV": -0.363, "slab_gap_eV": 1.074, "highest_filled_state_shares": {"Si": 0.01, "O": 0.85, "Hf": 0.02, "Ce": 0.02, "Po": 0.11}, "lowest_empty_state_shares": {"Si": 0.0, "O": 0.03, "Hf": 0.0, "Ce": 0.97, "Po": 0.0}, "threshold_shift_V": -0.033, "largest_force_left_eV_per_angstrom": 0.067, "dopants": {"Ce": {"effective_coordination_number": 5.54, "oxygen_bond_angstrom": 2.255, "share_of_its_oxygens_on_Si": 0.45, "share_of_its_oxygens_on_Hf": 0.64}, "Po": {"effective_coordination_number": 3.66, "oxygen_bond_angstrom": 2.081, "share_of_its_oxygens_on_Si": 0.19, "share_of_its_oxygens_on_Hf": 0.75}}, "Si_O_Si_bridges": 42, "oxygens_on_one_Si": 13, "O_O_bonds": 0}, "structure_from_the_learned_potentials": {"cell_angstrom": [10.5, 10.5, 31.0], "elements": "Si O O Si Si Si Si O O Si Si O Si O O O O O O Si O O Si O O O O Si O Si O Si O O O O O O Si O O O Si O Si O Si Si O Si O Si Si O O Si O O O O O O O Si O Si O O O O O O O O O O Hf O O O O O O Hf Hf O Hf Hf Hf Hf O Hf O O Hf Hf Hf O O O O O O Hf Hf O O O O O O O Hf O O Hf O O O O O Hf O Hf O O O O O O O Hf O Hf O Hf Hf O O O Hf O Hf Hf O O O O O Ce Po O O Po O O O O O O Ce Po Ce Ce O O Po O", "tags": "111001111100101010001101100110101000101010111000011100101001101101110101111211211211111112111211211121221121112122111221211122121221121121112211111111111111111111111111", "positions_angstrom": [[0.63, 8.654, 12.759], [6.574, 2.083, 13.002], [1.338, 2.109, 12.44], [3.596, 3.694, 6.818], [5.059, 10.08, 8.638], [7.7, 3.16, 12.649], [6.221, 4.929, 14.815], [7.868, 0.409, 11.406], [1.616, 8.442, 11.52], [8.979, 7.077, 13.749], [6.963, 6.134, 8.405], [6.933, 4.547, 8.696], [9.155, 9.998, 11.116], [4.485, 0.013, 5.428], [9.169, 5.926, 14.88], [4.47, 0.942, 7.942], [3.804, 0.821, 18.916], [0.477, 1.61, 8.085], [4.698, 9.013, 7.49], [1.615, 8.083, 7.277], [7.333, 4.362, 13.728], [10.325, 5.879, 9.528], [4.222, 6.594, 6.771], [10.485, 4.197, 11.511], [7.805, 3.598, 11.088], [10.227, 4.294, 7.427], [6.672, 10.283, 8.804], [3.062, 9.137, 11.054], [4.496, 5.071, 10.558], [5.058, 1.201, 6.425], [0.61, 4.008, 14.132], [3.952, 9.093, 6.026], [10.016, 0.086, 9.896], [4.401, 7.62, 5.49], [2.312, 8.982, 6.068], [0.42, 6.954, 7.204], [10.081, 9.86, 12.431], [8.428, 6.353, 7.703], [4.323, 3.583, 9.928], [5.656, 6.439, 7.513], [2.359, 0.197, 10.948], [4.059, 3.789, 8.366], [2.713, 1.576, 11.703], [3.211, 2.73, 10.686], [7.175, 3.248, 9.628], [4.502, 2.638, 5.974], [7.608, 0.792, 7.906], [0.862, 3.185, 7.902], [8.03, 2.126, 8.777], [7.461, 7.573, 11.219], [3.97, 6.51, 12.711], [0.834, 4.913, 10.355], [9.959, 5.845, 7.944], [2.048, 3.235, 6.802], [8.666, 8.505, 10.692], [10.395, 0.1, 8.339], [6.924, 6.833, 9.874], [1.39, 3.783, 9.329], [3.802, 5.15, 6.17], [4.456, 9.882, 10.094], [7.933, 0.404, 19.104], [8.996, 0.065, 7.476], [3.924, 1.434, 12.769], [3.537, 6.27, 11.168], [0.916, 9.347, 8.078], [0.224, 3.226, 12.755], [5.696, 2.67, 10.044], [7.968, 6.693, 12.507], [6.688, 1.162, 6.59], [2.046, 5.636, 11.088], [2.917, 7.122, 7.686], [9.212, 2.716, 13.128], [0.646, 8.824, 20.324], [9.201, 3.185, 17.723], [8.008, 2.24, 15.508], [6.793, 0.185, 25.572], [6.976, 5.833, 17.979], [1.383, 3.41, 18.132], [8.723, 5.961, 23.932], [6.528, 4.078, 19.176], [5.915, 8.993, 19.499], [9.987, 3.921, 23.191], [6.423, 1.687, 20.772], [6.983, 10.193, 20.812], [9.947, 10.363, 19.293], [6.463, 8.4, 21.795], [2.492, 1.691, 17.471], [10.37, 3.846, 19.3], [0.329, 2.254, 22.138], [5.321, 5.762, 24.442], [9.321, 7.413, 21.718], [5.56, 2.194, 22.639], [7.049, 10.339, 16.433], [3.634, 9.353, 24.4], [4.92, 7.376, 20.694], [10.402, 5.806, 22.686], [7.66, 7.54, 23.226], [1.334, 3.721, 20.97], [6.263, 8.418, 11.911], [3.842, 10.49, 21.548], [6.705, 4.763, 25.416], [8.918, 5.833, 18.312], [0.425, 7.462, 23.696], [5.553, 9.804, 24.382], [2.543, 10.081, 20.08], [3.632, 7.704, 22.11], [7.467, 2.628, 23.482], [6.274, 5.999, 22.61], [4.99, 3.864, 14.894], [3.895, 5.479, 20.618], [2.045, 2.424, 23.317], [3.471, 8.369, 19.335], [2.797, 0.496, 23.145], [6.119, 7.832, 24.552], [9.367, 8.526, 18.406], [5.037, 7.996, 13.61], [6.146, 2.017, 17.542], [6.439, 0.217, 22.765], [4.679, 4.048, 23.419], [3.902, 8.593, 15.233], [3.567, 6.493, 24.944], [3.019, 4.15, 22.076], [0.871, 5.883, 19.367], [8.49, 9.035, 16.517], [8.602, 9.219, 23.843], [9.946, 0.753, 23.287], [9.275, 5.088, 20.812], [8.958, 2.348, 25.522], [1.253, 8.944, 14.224], [1.894, 5.587, 22.91], [4.514, 1.239, 23.968], [9.844, 7.094, 19.694], [7.01, 4.792, 16.258], [8.235, 0.877, 24.403], [8.937, 9.985, 21.106], [10.271, 9.289, 22.554], [8.36, 4.004, 24.617], [4.262, 2.804, 21.148], [1.315, 0.572, 21.489], [1.802, 0.036, 16.473], [2.517, 7.62, 23.7], [1.512, 9.551, 23.448], [8.073, 1.523, 17.45], [5.164, 2.324, 19.238], [6.978, 7.752, 17.186], [3.87, 3.418, 18.169], [2.402, 2.668, 15.633], [10.381, 7.239, 12.972], [1.269, 0.637, 18.848], [2.879, 5.245, 18.507], [2.748, 10.252, 14.745], [9.828, 2.182, 20.302], [3.594, 7.672, 10.364], [7.206, 4.667, 21.063], [6.893, 6.41, 20.1], [2.65, 5.492, 16.334], [5.835, 10.088, 13.944], [4.961, 6.627, 18.248], [3.872, 9.261, 12.48], [4.184, 0.859, 16.23], [5.793, 0.27, 11.905], [2.822, 4.352, 14.695], [5.833, 1.445, 15.194], [9.206, 3.992, 15.538], [8.598, 8.38, 14.651], [5.867, 6.464, 14.623], [5.021, 8.656, 17.67], [9.577, 0.173, 17.162]]}, "structure_after_r2SCAN": {"cell_angstrom": [10.5, 10.5, 31.0], "elements": "Si O O Si Si Si Si O O Si Si O Si O O O O O O Si O O Si O O O O Si O Si O Si O O O O O O Si O O O Si O Si O Si Si O Si O Si Si O O Si O O O O O O O Si O Si O O O O O O O O O O Hf O O O O O O Hf Hf O Hf Hf Hf Hf O Hf O O Hf Hf Hf O O O O O O Hf Hf O O O O O O O Hf O O Hf O O O O O Hf O Hf O O O O O O O Hf O Hf O Hf Hf O O O Hf O Hf Hf O O O O O Ce Po O O Po O O O O O O Ce Po Ce Ce O O Po O", "tags": "111001111100101010001101100110101000101010111000011100101001101101110101111211211211111112111211211121221121112122111221211122121221121121112211111111111111111111111111", "positions_angstrom": [[0.737, 8.572, 12.731], [6.681, 1.978, 13.035], [1.407, 2.038, 12.405], [3.596, 3.694, 6.818], [5.059, 10.08, 8.638], [7.795, 3.057, 12.641], [6.375, 4.797, 14.834], [7.942, 0.342, 11.423], [1.712, 8.35, 11.485], [9.119, 6.934, 13.702], [6.963, 6.134, 8.405], [6.933, 4.547, 8.696], [9.226, 9.933, 11.113], [4.485, 0.013, 5.428], [9.301, 5.766, 14.821], [4.47, 0.942, 7.942], [4.082, 0.547, 18.913], [0.477, 1.61, 8.085], [4.698, 9.013, 7.49], [1.615, 8.083, 7.277], [7.457, 4.254, 13.723], [10.327, 5.865, 9.537], [4.222, 6.594, 6.771], [10.555, 4.194, 11.558], [7.844, 3.536, 11.09], [10.227, 4.294, 7.427], [6.672, 10.283, 8.804], [3.16, 9.053, 11.063], [4.539, 4.972, 10.607], [5.058, 1.201, 6.425], [0.757, 3.86, 14.158], [3.952, 9.093, 6.026], [10.054, 0.075, 9.902], [4.401, 7.62, 5.49], [2.312, 8.982, 6.068], [0.42, 6.954, 7.204], [10.166, 9.761, 12.413], [8.428, 6.353, 7.703], [4.341, 3.52, 9.911], [5.656, 6.439, 7.513], [2.426, 0.097, 10.972], [4.059, 3.789, 8.366], [2.775, 1.496, 11.675], [3.227, 2.626, 10.616], [7.186, 3.244, 9.624], [4.502, 2.638, 5.974], [7.608, 0.792, 7.906], [0.862, 3.185, 7.902], [8.03, 2.126, 8.777], [7.552, 7.498, 11.216], [4.027, 6.402, 12.737], [0.853, 4.911, 10.36], [9.959, 5.845, 7.944], [2.048, 3.235, 6.802], [8.731, 8.448, 10.67], [10.395, 0.1, 8.339], [6.941, 6.806, 9.884], [1.39, 3.783, 9.329], [3.802, 5.15, 6.17], [4.509, 9.83, 10.105], [8.221, 0.153, 19.101], [8.996, 0.065, 7.476], [3.987, 1.379, 12.74], [3.598, 6.192, 11.183], [0.916, 9.347, 8.078], [0.319, 3.162, 12.747], [5.722, 2.63, 10.026], [8.098, 6.577, 12.461], [6.688, 1.162, 6.59], [2.093, 5.614, 11.062], [2.917, 7.122, 7.686], [9.315, 2.626, 13.106], [0.938, 8.56, 20.314], [9.478, 2.957, 17.722], [8.246, 2.07, 15.528], [7.103, -0.092, 25.572], [7.222, 5.614, 17.997], [1.664, 3.172, 18.143], [9.033, 5.685, 23.932], [6.737, 3.858, 19.193], [6.197, 8.763, 19.476], [10.297, 3.644, 23.191], [6.718, 1.43, 20.767], [7.282, 9.934, 20.809], [10.23, 10.088, 19.285], [6.76, 8.127, 21.794], [2.745, 1.444, 17.488], [10.658, 3.569, 19.322], [0.625, 1.976, 22.149], [5.631, 5.485, 24.442], [9.625, 7.136, 21.72], [5.867, 1.924, 22.646], [7.309, 10.122, 16.43], [3.944, 9.076, 24.4], [5.215, 7.127, 20.68], [10.706, 5.528, 22.685], [7.97, 7.263, 23.226], [1.625, 3.458, 20.978], [6.374, 8.328, 11.961], [4.156, 10.196, 21.549], [7.016, 4.486, 25.416], [9.166, 5.594, 18.282], [0.736, 7.186, 23.696], [5.863, 9.527, 24.382], [2.833, 9.826, 20.088], [3.957, 7.41, 22.12], [7.777, 2.351, 23.482], [6.615, 5.693, 22.604], [5.146, 3.728, 14.927], [4.182, 5.213, 20.588], [2.355, 2.148, 23.317], [3.759, 8.118, 19.342], [3.108, 0.22, 23.144], [6.429, 7.555, 24.552], [9.649, 8.266, 18.39], [5.138, 7.846, 13.61], [6.432, 1.768, 17.578], [6.749, -0.06, 22.765], [4.989, 3.772, 23.419], [4.041, 8.42, 15.249], [3.877, 6.216, 24.944], [3.304, 3.849, 22.11], [1.141, 5.629, 19.374], [8.73, 8.807, 16.519], [8.912, 8.942, 23.843], [10.256, 0.476, 23.287], [9.539, 4.816, 20.798], [9.268, 2.072, 25.521], [1.39, 8.905, 14.168], [2.204, 5.311, 22.909], [4.824, 0.962, 23.968], [10.116, 6.836, 19.682], [7.193, 4.61, 16.255], [8.546, 0.6, 24.402], [9.233, 9.698, 21.102], [10.579, 9.011, 22.562], [8.67, 3.727, 24.617], [4.547, 2.531, 21.161], [1.63, 0.31, 21.502], [2.025, -0.169, 16.482], [2.827, 7.343, 23.7], [1.822, 9.275, 23.448], [8.362, 1.282, 17.448], [5.43, 2.075, 19.255], [7.228, 7.534, 17.208], [4.136, 3.155, 18.168], [2.609, 2.427, 15.619], [10.52, 7.139, 12.944], [1.543, 0.391, 18.876], [3.165, 5.004, 18.523], [2.941, 10.099, 14.733], [10.114, 1.91, 20.316], [3.725, 7.591, 10.388], [7.478, 4.422, 21.045], [7.183, 6.176, 20.099], [2.871, 5.242, 16.343], [5.894, 9.989, 13.971], [5.211, 6.384, 18.228], [3.959, 9.154, 12.505], [4.409, 0.658, 16.264], [5.872, 0.182, 11.919], [3.014, 4.112, 14.714], [6.056, 1.282, 15.253], [9.404, 3.838, 15.564], [8.746, 8.222, 14.625], [6.001, 6.328, 14.64], [5.284, 8.42, 17.687], [9.846, -0.07, 17.149]]}, "run_times": ["melt and quench of 2 cells with the learned potential PET-MAD, 64 runs (168 atoms): 2,161 to 6,933 s each on 4 vCPUs (AMD EPYC, Intel Xeon).", "r²SCAN relaxation, 127 runs (168 atoms): 713 to 6,654 s each on 16 vCPUs (AMD EPYC, Intel Xeon).", "HSE06 single point, 4 runs (168 atoms): 959 to 1,657 s each on 16 vCPUs (AMD EPYC, Intel Xeon).", "r²SCAN relaxation, with no result as it passed its time limit: 21,604 s on 16 vCPUs (Intel Xeon)."]}